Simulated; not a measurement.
{"formula": "Y12Co6Zn", "space_group": "Im-3", "property": "magnetocrystalline anisotropy and orbital moments", "method": {"name": "r²SCAN with spin–orbit coupling, by second variation with a local stand-in for r²SCAN's exchange–correlation kernel in the spins' response", "program": "dft", "known_error": "We haven't tested its orbital moments against measurements."}, "notes": ["Orbital moments are means over a site's atoms, within atomic spheres, in second variation, and positive where parallel to the atom's spin.", "The finest k-mesh has 125 points, with 244 empty bands and a smearing of 0.1 eV.", "The remaining notes are on the crystal's structure and ground state.", "r²SCAN puts the magnetic metals Cr, Fe and Co too low in energy beside many of their compounds, so one that has been made can seem unstable, most of all where that element is among its competing phases.", "r²SCAN can give a metal moments that are too large, or that the real one lacks, and can choose the wrong order."], "values": {"anisotropy_constant_MJ_per_m3": null, "orbital_moments_μB": {"spins along a": {"Y": -0.004, "Co": 0.045}}}, "structure": {"cell": {"a": 9.694}, "sites": [["Y", "24g", 0, 0.1906, 0.3006], ["Co", "12e", 0.1119, 0, 0.5], ["Zn", "2a", 0, 0, 0]], "relaxed_in": "r²SCAN", "starting_structure": "a calculated one from the Alexandria database"}, "ground_state": {"method": "r²SCAN", "program": "dft", "energy_above_hull_meV_per_atom": 40, "magnetic_order": "ferrimagnetic"}, "notes_on_the_results": {"notes": ["Spin–orbit coupling is added to the collinear state by second variation. In r²SCAN the spin moments within atomic spheres are Y −0.12, Co 1.01, Zn −0.04 μB.", "The crystal and its order are cubic, so to second order in the coupling no direction is favoured. The fourth-order constant that is left isn't calculated. In a metal it is usually some hundredths of a MJ/m³, but can be much more where an atom has a large orbital moment."]}, "run_times": {"this_property": ["r²SCAN single point with force-theorem magnetic anisotropy (19 atoms, 5×5×5 k-mesh, spin-polarised): 70 s on 16 vCPUs (AMD EPYC)."]}}